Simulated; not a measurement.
{"step": "CoH(PF3)4* → CoH(PF3)3* + PF3*", "covered_by": "PF3*, 4 in the cell, or 2.6 a nm²", "face": "CoSi(100)", "about": "Part of a network of reactions for the thermal atomic layer deposition of CoSi on itself. The slab was cut from the crystal at rev-vdW-DF2's lattice (a = 4.419 Å), and is 7.5 Å thick, with its lowest 50% of atoms held and Co and Si outermost. In rev-vdW-DF2 it had the lowest surface energy, by only 1 to 3%, of 29 endings of 6 low-index faces that aren't polar, each in its smallest cell, at chemical potentials midway between those of the film's equilibria with its two neighbouring solids. In rev-vdW-DF2's tests of this slab with Cl, CO and an adatom, a finer k-mesh than the energies' moved an energy of adsorption by up to 0.008 eV (0.5%), a wider cell (where the site was the same) by 0.005 eV (0.3%), and more held layers by 0.01 eV (0.7%), where the percentages are of those energies' mean size. The clean slab has no moment in rev-vdW-DF2, but r²SCAN+rVV10 has a magnetic state that is 20 meV an atom lower, which isn't used.", "method": "Plane-wave PAW DFT in our DFT code. rev-vdW-DF2 made the structures and vibrations, from starts that learned potentials proposed, and r²SCAN+rVV10, optB88-vdW and RPBE are single points on those structures. optB88-vdW is close kin to rev-vdW-DF2, so their agreement shows little. RPBE has no dispersion, so it binds large fragments too weakly, to the slab and to each other. A star marks what is adsorbed. Energies are electronic, with no zero-point energy unless they say so. PET-MAD ran with D3 dispersion. The slab is Co64Si64, with its lowest 64 atoms held, in a cell of 1.56 nm² by 27.5 Å, with a dipole correction. Its k-mesh is 2×2 shifted for structures and 2×2 shifted for energies, which are extrapolated from a Gaussian smearing of 0.2 eV. Each energy had a search for lower electronic states. rev-vdW-DF2's also tested for a magnet, and the other methods have spin only where it found one. In a bond or a structure the slab's atoms are marked (s) and the layer's (l), and z is from the slab's highest atom under the layer alone. Atoms count as bonded within 1.22 times the sum of their covalent radii plus 0.1 Å, and hollows of different stacking aren't told apart. Wavenumbers are with the slab held still, so by the reduced mass the stretch of a bond to one of its atoms is too low, by up to about half where that atom is much the lighter. The layer is held still too, so the stretch of a heavy atom's bond to one of its light atoms can be several times too low. The layer's copies are spectators, and whatever the equation names is added to them. Every structure has that same count, which stay whole on the slab but are arranged anew, and its energy is taken against the layer alone, as its own search arranged it, which needn't be the lowest way. What is added can squeeze the spectators into the rest of a small cell, which can cost more than on a wide face at this coverage. Only a metal atom that is added, bare or in a complex, may bond to spectators, and not if one of its ligands is their like. Any other bond to one counts as another species, and so as another step. Whether such a layer would form, or last at a process's temperature, isn't tested here. Each reactant and product is at its lowest found, in a cell of its own with the whole layer. But CoH(PF3)4* was sought by landing the free molecule, so a lower form may lie behind a barrier. A path may pass through such a form, and the values still count from the given one.", "the_layer_alone_in_rev-vdW-DF2": {"copies_by_their_bonds": {"P to 1 Co": 4}}, "search": "The learned potential PET-MAD began 18 scans and 40 guesses with the bonds half made, tried tops in 96 further arrangements of the spectators, and refined the lowest. DFT tried 2 of its lowest paths, and a lower one may exist. Moves between sites, of the spectators too, are taken to be faster than the step.", "known_errors": ["Against 15 barriers of small molecules on Ru, Rh, Ir and NiAl, derived from measurements (three are those of functionals that match molecular beams, one of them RPBE), the mean absolute error was 0.41 eV (46% of the mean size) in rev-vdW-DF2, 0.50 (55%) in r²SCAN+rVV10, 0.35 (39%) in optB88-vdW and 0.16 (18%) in RPBE. On average rev-vdW-DF2 put the 7 from the gas 0.56 eV (77%) too low, the 5 splittings on the surface 0.29 eV (31%) too low and the 3 recombinations 0.28 eV (22%) too high. In rev-vdW-DF2, 29 differences between them of over 0.2 eV (0.87 on average) were 58% off, and 86% had the right sign. So rev-vdW-DF2 missed our pass mark (0.2 eV and 25%, with differences under 50% off and 85% right in sign). RPBE met it. Trends between faces are barely tested. No measured case had a halogen, a precursor or a large ligand, or was on Mo or a silicide.", "In all 26 whole reactions that were checked against tabulated enthalpies (of metal halides, carbonyls and RuO₄), all four methods put the way from the gaseous precursor to the film too far uphill, by a mean 1.6 to 1.9 eV a molecule (47% to 57% of the mean size). Their spread doesn't show this error, and how it's shared among the steps is unknown.", "That check is of clean faces. Among spectators only two values were checked, water's binding among O on Ru and CO's barrier to burning among O on Rh (with 0.44 of a layer, against the measured 0.5), and the mean absolute error was 0.18 eV (20% of the mean size) in rev-vdW-DF2, 0.33 (37%) in r²SCAN+rVV10, 0.18 (21%) in optB88-vdW and 0.27 (30%) in RPBE. These are too few for a pass.", "A lower arrangement may exist. A fragment that is no step's reactant has seldom had such a start.", "Of 161 random states and tops on covered faces, a search twice as long from another seed found one lower by over 0.1 eV for 29 (18%), by 1.12 eV at most, and only a higher one for 25. It found one for 1 of the 2 that had none.", "In 14 random cases with no spin in the narrower cells, VASP's r²SCAN+rVV10 gave the saddles' heights over their two ends within 0.008 eV of this program's on average (1.0% of their mean size), and 0.04 eV at worst."], "outcome": "The top is a saddle that was converged on DFT's forces, with a negative curvature along its mode. DFT relaxations from its two sides gave the structures before and after it. Those could stop at 0.05 eV/Å, so either may be a shelf and no true minimum. The Co–F distance is already 2.29 Å in the minimum before this saddle, which is past what counts as a bond. ", "top_above_the_reactants_eV": {"covered": {"r²SCAN+rVV10": 0.05, "optB88-vdW": 0.03, "RPBE": 0.76}}, "top_above_the_free_molecule_eV": {"covered": {"r²SCAN+rVV10": -0.98, "optB88-vdW": -1.08, "RPBE": 1.27, "signs": "differ, but only by RPBE's"}}, "rates": {"about": "By transition-state theory, at kT/h over the highest in free energy of the top and the two sides, with no tunnelling, diffusion or count of equivalent paths. Where two fragments meet, a constant is per site, and is to be multiplied by both coverages. The adsorbate's atoms vibrate harmonically on a rigid slab, with imaginary modes and those under 50 cm⁻¹ raised to that, which understates the entropy of what is loosely bound. They leave out the layer's own vibrations and the entropy of its arrangements. The products apart have no energy here, so no rise to them is counted.", "°C": [200, 300, 400], "forward": {"rev-vdW-DF2_zero_point_change_to_the_top_eV": -0.1, "rev-vdW-DF2_prefactor_over_the_top_at_300_°C_per_s": "1.6e+12", "log10_rate_constant_per_s": {"rev-vdW-DF2": [12.1, 12.2, 12.3], "r²SCAN+rVV10": [12.6, 12.6, 12.6], "optB88-vdW": [12.8, 12.8, 12.8], "RPBE": [5.1, 6.4, 7.3], "range": [7.7, 6.4, 5.5], "range_without_RPBE": [0.7, 0.6, 0.5]}}, "from_the_gas": {"about": "Of an ideal gas that is trapped at every collision, and then either leaves or takes this step, on 15 sites a nm². It assumes a free way to where the path begins, which may be a ready hole in the layer, so the real chance may be orders of magnitude lower.", "collisions_per_site_and_s_at_10_Pa": [4000.0, 3600.0, 3300.0], "log10_chance_per_collision_if_the_way_in_is_free": {"rev-vdW-DF2": [0.0, -0.1, -0.3], "r²SCAN+rVV10": [0.0, 0.0, 0.0], "optB88-vdW": [0.0, 0.0, 0.0], "RPBE": [-18.7, -16.3, -14.6], "range": [18.7, 16.3, 14.6], "range_without_RPBE": [0.0, 0.1, 0.3]}}}, "in_rev-vdW-DF2": {"apart": {"CoH(PF3)4*": "no bond to the slab"}, "along_the_path": {"before": {"eV_against_the_top_on_the_structures_mesh": -0.12, "parting_Co1–F16_Å": 2.29, "bonded": "P to 1 Co"}, "top": {"eV_against_the_top_on_the_structures_mesh": 0.0, "parting_Co1–F16_Å": 3.23, "bonded": "F to 1 Co; P to 1 Co; H to 1 Si"}, "after": {"eV_against_the_top_on_the_structures_mesh": -1.02, "parting_Co1–F16_Å": 3.92, "bonded": "Co to 1 Co and 1 Si; F to 1 Co; P to 1 Co (×2); H to 1 Si"}}, "at_the_top": {"bonds_to_the_slab_Å": {"F4–Co(s)": [2.23], "P15–Co(s)": [2.05], "H18–Si(s)": [1.66]}, "own_bonds_Å": {"Co1–P3": 2.03, "F2–P3": 1.58, "P3–F4": 1.66, "P3–F5": 1.6, "Co1–P7": 2.1, "F6–P7": 1.58, "P7–F8": 1.58, "P7–F9": 1.58, "Co1–P11": 2.03, "F10–P11": 1.65, "P11–F12": 1.58, "P11–F13": 1.59, "F14–P15": 1.58, "P15–F16": 1.59, "P15–F17": 1.58, "Co1–H18": 1.64}, "bader_charge_e": -0.81, "bader_charges_e": {"Co1": 0.13, "F2": -0.79, "P3": 2.21, "F4": -0.8, "F5": -0.8, "F6": -0.79, "P7": 2.35, "F8": -0.79, "F9": -0.79, "F10": -0.81, "P11": 2.23, "F12": -0.79, "F13": -0.8, "F14": -0.8, "P15": 2.33, "F16": -0.8, "F17": -0.8}, "work_function_eV": {"the_layer_alone": 5.37, "with_it": 5.65}, "moment_of_the_cell_μB": 0.9, "wavenumbers_cm-1": "49i 23 30 33 38 44 53 59 70 71 73 74 82 104 109 162 167 168 182 191 202 204 207 210 245 288 312 326 334 336 341 349 359 360 362 370 478 486 488 493 534 604 628 763 777 779 798 805 807 814 828 832 848 1596", "to_the_nearest_spectators_Å": ["F14–F(l) 2.79", "F17–F(l) 2.80", "F5–F(l) 2.86"], "structure_Å": "Co1 0.00 0.00 3.13; F2 -2.67 -0.82 4.45; P3 -1.77 -0.99 3.16; F4 -2.99 -0.55 2.12; F5 -2.00 -2.56 2.98; F6 0.90 -2.01 5.46; P7 0.74 -0.49 5.03; F8 2.16 0.01 5.52; F9 -0.11 0.00 6.26; F10 0.38 2.99 2.07; P11 -0.19 2.02 3.27; F12 0.37 2.89 4.46; F13 -1.66 2.64 3.27; F14 4.94 -0.85 2.60; P15 3.48 -0.69 2.01; F16 2.75 -1.69 3.00; F17 3.12 0.66 2.74; H18 0.23 -0.11 1.51; Co(s) -3.15 -0.81 -0.09; Co(s) 3.20 -0.85 -0.02; Si(s) 0.98 0.18 0.07; F(l) 5.07 -3.62 2.92; F(l) 5.65 1.82 3.09; F(l) -2.82 -5.26 2.56"}}, "notes": ["The clean face's top is no saddle.", "The top's structure and vibrations were found without spin. Its single point has spin, which lowers it by 0.05 eV in rev-vdW-DF2.", "In RPBE the reactant lies above the free molecule at this structure, so barriers and rates from that state mean little there."], "doubts": ["The barrier to getting through the layer from the gas has no estimate here, and may be what limits this step.", "Some of these results are doubtful; see the notes after them."], "notes_on_the_results": {"doubts": ["CoH(PF3)4* has a moment, but r²SCAN+rVV10 would make the whole slab a magnet. So that method ran without spin, and its energy includes rev-vdW-DF2's change with spin, of -0.00 eV.", "The top has a moment, but r²SCAN+rVV10 would make the whole slab a magnet. So that method ran without spin, and its energy includes rev-vdW-DF2's change with spin, of -0.08 eV."]}, "run_times": ["a search for a fragment's layers with the learned potential PET-MAD (172 atoms): 5,455 s on 16 vCPUs (Intel Xeon).", "anneals by molecular dynamics, and relaxations with a learned potential, and not DFT (144 atoms): 70 s on one shared H100.", "relaxations with a learned potential, and not DFT (144 atoms): 2 s on one shared H100.", "rev-vdW-DF2 relaxation of a slab in our DFT code, 4 runs (144 atoms): 100 to 228 s each on 16 vCPUs (AMD EPYC, Intel Xeon).", "rev-vdW-DF2 single point on a slab in our DFT code, with a search for lower electronic states, 5 runs (144 to 162 atoms): 56 to 3,466 s each on 16 vCPUs (AMD EPYC, Intel Xeon).", "a search for a fragment's poses with the learned potential PET-MAD (146 atoms): 1,573 s on 16 vCPUs (AMD EPYC).", "a search for a step's saddles with the learned potential PET-MAD, 2 runs (146 to 162 atoms): 3,030 to 4,726 s each on 16 vCPUs (AMD EPYC).", "a search for a fragment's poses among spectators with the learned potential PET-MAD (162 atoms): 847 s on 16 vCPUs (Intel Xeon).", "rev-vdW-DF2 search for a saddle and its ends in our DFT code, with the learned potential PET-MAD choosing the steps, 5 runs (162 atoms): 1,153 to 6,289 s each on 16 vCPUs (Intel Xeon).", "r²SCAN+rVV10 single point on a slab in our DFT code, with a search for lower electronic states, 2 runs (144 to 162 atoms): 299 to 1,176 s each on 16 vCPUs (AMD EPYC, Intel Xeon).", "optB88-vdW single point on a slab in our DFT code, with a search for lower electronic states, 2 runs (144 to 162 atoms): 142 to 1,783 s each on 16 vCPUs (Intel Xeon).", "RPBE single point on a slab in our DFT code, with a search for lower electronic states, 2 runs (144 to 162 atoms): 43 to 951 s each on 16 vCPUs (AMD EPYC, Intel Xeon).", "rev-vdW-DF2 force constants of an adsorbate by finite differences in our DFT code, 3 runs (162 atoms): 888 to 2,723 s each on 16 vCPUs (AMD EPYC, Intel Xeon)."]}